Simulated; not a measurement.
{"formula": "Ba2SnBi3", "space_group": "Pnma", "property": "Bader charges", "method": {"name": "r²SCAN+rVV10, with Bader's analysis of the density", "program": "our DFT code", "known_error": "In our tests on over 100 crystals, our DFT code's and VASP's mean charges of an element differed by 0.01 e in the median, and by about 0.3 e at most, in perchlorates, where our DFT code's match a calculation with all the electrons."}, "notes": ["Sites are numbered by element in the order of the structure's list, and are given only where an element's atoms differ by 0.05 e or more.", "A Bader charge is not an oxidation state: in a salt it's usually smaller, and in an alloy it also counts how the atoms share the space.", "Our own script averages the atoms' charges, and gives any maximum of the density on a bond between two like atoms of a non-metal or metalloid to those atoms.", "Electrons between the atoms, as in an electride, count as an atom's unless the density has a maximum there.", "The values leave out spin–orbit coupling."], "values": {"mean_charges_e": {"Ba": 1.25, "Sn": -0.14, "Bi": -0.79}, "charges_of_unlike_sites_e": {"Bi1": -0.92, "Bi2": -0.83, "Bi3": -0.62}, "mean_basin_volumes_Å3": {"Ba": 30.3, "Sn": 30.7, "Bi": 43.5}}, "structure": {"cell": {"a": 7.761, "b": 5.216, "c": 21.917}, "sites": [["Ba", "4c", 0.1752, 0.25, 0.2134], ["Ba", "4c", 0.192, 0.25, 0.4249], ["Sn", "4c", 0.4658, 0.25, 0.5648], ["Bi", "4c", 0.0391, 0.25, 0.651], ["Bi", "4c", 0.1418, 0.25, 0.8131], ["Bi", "4c", 0.2241, 0.25, 0.0489]], "relaxed_in": "r²SCAN+rVV10", "starting_structure": "a calculated one from the Alexandria database"}, "ground_state": {"method": "r²SCAN+rVV10", "program": "our DFT code", "energy_above_hull_meV_per_atom": 43, "magnetic_order": "none"}, "notes_on_the_results": {"notes": ["The remaining notes are on the crystal's structure and ground state.", "Spin–orbit coupling takes the ground state's density of states at the Fermi level from 0.32 to 0.40 per eV per atom."]}, "run_times": {"this_property": ["Our DFT code, r²SCAN+rVV10 single point with Bader charges (24 atoms, 112 k-points): 65 s on 16 vCPUs (Intel Xeon)."]}}